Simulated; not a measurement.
{"title": "Selective deposition: binding and first reactions of AcOH [acetic acid] on bare Co(0001)", "notation": "A star marks what is bound to the surface. OAc is acetato.", "series": [{"series": "Selective deposition: AcOH [acetic acid] on each surface", "what_changes": "the surface"}, {"series": "Selective deposition: each inhibitor on bare Co(0001)", "what_changes": "the inhibitor"}], "method": {"slab": "The slab was cut from the bulk crystal, with 4 atomic layers. The lowest 2 are held at the bulk's places. For this record DFT relaxed all but the 32 held atoms of the slab's 64 (Co₆₄), in a periodic cell of 9.85 by 9.85 Å at 120° (0.84 nm²) that is 25 Å high.", "dft": "Plane-wave PAW DFT in our DFT code, with a cutoff of 540 eV (around which the plane waves fade out), a 3×3 mesh of k-points shifted from Γ by 0.5 and 0.5 of a step, Gaussian smearing of 0.2 eV and a dipole correction. Each gas is one molecule in a box, at the same cutoff. Structures were converged on r²SCAN+rVV10's own forces, to 0.03 eV/Å unless a doubt says otherwise, by our optimiser, in which a learned potential only chooses the next point. Each energy is then a single point with a search for lower electronic states, magnetic ones included. That search keeps the slab's magnetic order.", "search_for_poses": "Poses of the whole molecule were proposed by the learned potential PET-MAD-S 1.6.0, the learned potential PET-OMat-S 1.0.0 and another learned potential, from 320 starts and by brief heating. DFT relaxed 6 of the lowest. The bound state is the lowest that stayed whole, of those and of the reactions' own starts, and a lower one may exist.", "search_for_reactions": "The sorts of reaction were chosen by rule, from the molecule's groups and the face's sites. Each was searched with the potential PET-MAD (PET-MAD-S 1.6, learned from r²SCAN without spin), with D3(BJ) added, from many docked starts at a few sites of each kind and from the lowest poses, by climbing from half-made bonds and by driving them. DFT followed the likeliest paths of the likeliest sorts, going by their tops and by how firmly their products are held. A product is its own path's, and a lower one may lie at another site. A saddle has a negative curvature in DFT, and was followed down on both sides. No barrier was searched for between the gas, the bound state and a path's own start. A lower path, or another reaction altogether, may exist.", "warnings": "The optimiser's points go through the program's interface for dynamics, which can warn of a trajectory's energy whenever the search jumps to an unrelated structure. A real change of electronic state at a given structure shows against its single point, and is then listed as a doubt.", "states": "All of these are r²SCAN+rVV10's, unless a key names another method. An atom's number is its place in the cell, and a bonded neighbour is any atom within about 1.3 times the sum of the covalent radii, which at a saddle can be a mere contact. Energies count from the surface before the step, with any arriving gas far away. An imaginary wavenumber is from DFT's curvature along a direction that the optimiser's model gave, so its size is a lower limit. Atoms' moments are Hirshfeld's. Where a molecule has no bound empty level, its LUMO is a state of its box. A d band's centre is taken from 10 eV below the Fermi level to 5 eV above. The dipole is the whole cell's, and is positive where its positive end is on top. Lists of vibrations hold the other atoms still, and so can give a smaller imaginary one. Positions are those of the molecule and the atoms that hold it, with the vacuum along +z."}, "known_errors": ["This method's transition states missed our check against measurements: r²SCAN+rVV10 put 18 of 19, mostly of small molecules on silicon and metals, lower against the gas than experiments do, and was off by 0.38 eV on average (76% of their mean size, or 3.7 decades in a rate at 250 °C), and rev-vdW-DF2 by 0.30 eV (59%). A second check judged r²SCAN+rVV10's mean errors by pass marks that we fixed beforehand. Its measurements are mostly of small molecules, and its desorptions mostly of weakly bound ones, near 200 K. The 55 free-energy barriers to desorption from metals were 22% off, mostly too high, which passes, but is no better than guessing one value for all (rev-vdW-DF2 was 30% off, mostly too low, and misses). Without Au and Ag r²SCAN+rVV10's error is 32%, which would miss. The 31 on bare oxides and graphite were 18% off, which passes (rev-vdW-DF2 was 29% off, and misses). The 20 prefactors of desorption were 1.5 decades off, mostly too high, which only just passes, but is no better than guessing one value for all. The 16 free-energy barriers to a first reaction on metals were 26% off, mostly too low, which misses (rev-vdW-DF2 was 26% off, mostly too low, and misses). The 14 free-energy barriers to a layer's decomposition on metals were 51% off, mostly too high, which misses, and is no better than guessing one value for all (rev-vdW-DF2 was 50% off, and misses). The worst was four times too high, in a perfect layer that left its fragments no free site, and 3 more layers gave no value. The 10 chances that a precursor reacts at a collision were 4.2 decades off, too high in 8, which misses, and is no better than guessing one value for all (rev-vdW-DF2 was 4.0 decades off, too high in 8, and misses). About half of those references are our estimates from the dose that saturates a face, whereas the calculation is for its best site. The 12 chances that H₂ or CH₄ reacts at a collision with a metal were 1.6 decades off, too high in 12, which passes (rev-vdW-DF2 was 1.0 decades off, too high in 10, and passes). The 43 full layers' densities were 27% off, which misses. On metals the outcome was right for 42 of 43 molecules that react on heating, and 18 of 27 that leave whole, which misses. Another 5 of its slowest cases hadn't ended. No rate was checked for a precursor of Mo, Ru or Hf, on a native oxide, or for any precursor on a layer.", "In r²SCAN+rVV10, 39 bound states moved by 0.02 eV on average (1% of the binding), and by 0.2 eV at most. The tops of 34 fastest reactions moved by 0.11 eV (11% of the barrier): four were lower by 0.1 to 0.5 eV, and three were higher, the worst by 0.8 and 1.2 eV. Once a slower reaction's top fell by 0.5 eV, which made it the fastest. Both searches share their potentials and their rules for sites, so they can miss the same path.", "Four cases with cobalt's spin, three of them on its oxide, were repeated in VASP as r²SCAN+rVV10 single points. Of their 14 energies, 12 agree within 0.03 eV (by 1% of their mean size, on average). The other two are 0.4 and 1.1 eV higher in VASP (32% and 24%), which kept another spin in the first, and probably another electronic state in the second. Two repeats on the metal didn't finish.", "Outside the rates, energies are electronic ones, extrapolated to no smearing, with no zero-point, thermal or entropy terms and no spin–orbit coupling. They hold for this slab and coverage, and the slab's size wasn't varied for this case.", "The face is one ideal slab, without steps, defects or impurities other than any that its description names, and it carries one such molecule in each cell.", "These are calculated steps on ideal slabs, and no forecast of whether or where a film grows, even where the methods agree. A rule that we built on such steps called 22 of 50 published cases of selective deposition rightly (44%), where always saying “no selectivity” gets 25."], "binding": {"value": {"quantity": "adsorption energy, which is negative where it binds. With its sign turned it's the barrier to desorption, if none lies in the way of adsorption", "eV": {"r²SCAN+rVV10": -0.87, "optB88-vdW": -0.77, "rev-vdW-DF2": -0.72, "RPBE": -0.08}}, "relaxed_poses_above_the_lowest_in_r²SCAN+rVV10_eV": "0.00, 0.00, 0.16, 0.16, 0.16, 0.37. These are the relaxations' own energies, before any search for a lower magnetic state.", "held_by": "1 bond between its O and the face's Co", "shortest_distances_Å": {"its O to the face's Co": 2.03}, "its_most_stretched_bond": "O–H, by 3%", "states": {"the surface alone": {"bonded_neighbours_Å": {"Co50": "9 Co at 2.39 to 2.46", "Co51": "9 Co at 2.39 to 2.46"}, "bader_charges_e": {"Co50": -0.02, "Co51": -0.02}, "moments_muB": {"cell": 114.57, "Co50": 1.8, "Co51": 1.8}, "work_function_eV": 5.11, "d_band_centres_from_the_fermi_level_eV": {"Co50": -1.72, "Co51": -1.72}, "cell's_moment_by_method_muB": {"r²SCAN+rVV10": 114.6, "rev-vdW-DF2": 106.6, "optB88-vdW": 106.2, "RPBE": 107.5}, "dipole_e_Å": 0.02}, "the free molecule": {"bonded_neighbours_Å": {"O67": "C66 1.20", "H72": "O68 0.97"}, "bader_charges_e": {"O67": -1.23, "H72": 0.59}, "homo_lumo_gap_eV": {"r²SCAN+rVV10": 6.05}}, "the bound molecule": {"bonded_neighbours_Å": {"Co50": "O67 2.03, 9 Co at 2.48 to 2.52", "Co51": "9 Co at 2.37 to 2.48", "O67": "C66 1.23, Co50 2.03", "H72": "O68 1.00"}, "bader_charges_e": {"Co50": 0.19, "Co51": -0.07, "O67": -1.25, "H72": 0.55, "sum over the atoms from the gas": -0.06}, "moments_muB": {"cell": 114.65, "Co50": 1.78, "Co51": 1.78, "O67": 0.01, "H72": -0.02}, "work_function_eV": 3.92, "dipole_e_Å": 0.58}}, "vibrations": {"method": "r²SCAN+rVV10, harmonic, with imaginary wavenumbers written as negative", "moving_atoms": "C2H4O2", "zero_point_energy_less_the_reactants_eV": -0.0, "wavenumbers_per_cm": [3172, 3114, 3047, 3027, 1662, 1467, 1457, 1414, 1359, 1213, 1053, 1024, 903, 737, 618, 586, 465, 176, 130, 121, 70, 37, 36, 12]}, "positions_Å": "Co50 0.00 2.86 12.18; Co51 -1.24 4.99 11.96; C65 -0.04 2.81 16.55; C66 -0.02 3.29 15.14; O67 -0.01 2.52 14.18; O68 -0.01 4.60 15.03; H69 0.77 3.27 17.11; H70 0.04 1.72 16.57; H71 -0.98 3.12 17.02; H72 -0.01 4.86 14.06"}, "reactions": [{"sort": "scission of its O–H bond", "equation": "AcOH → OAc* + H*, by O–H scission", "reacting_bonds": {"where_the_path's_search_began": "with the molecule's H brought to a Co atom bonded to nine Co, and its O to a Co atom bonded to nine Co", "bonds_to_break": ["O68–H72"], "pairs_that_the_search_drew_together": ["H72–Co52", "O67–Co64"]}, "outcome": "One saddle was found on the path. The product has a lower form, which a learned potential found and DFT relaxed, and the way to it wasn't calculated. The reaction energy is that form's.", "values": [{"quantity": "barrier, from the bound molecule to the highest saddle", "eV": {"r²SCAN+rVV10": 0.25, "optB88-vdW": 0.5, "rev-vdW-DF2": 0.47, "RPBE": 0.74}, "agreement": "The slab's 3 methods with dispersion span 0.25 eV, or 100% of r²SCAN+rVV10's value."}, {"quantity": "energy of the highest saddle, from the reactants apart", "eV": {"r²SCAN+rVV10": -0.61, "optB88-vdW": -0.26, "rev-vdW-DF2": -0.25, "RPBE": 0.66}}, {"quantity": "reaction energy with all the products on the surface, from the reactants apart", "eV": {"r²SCAN+rVV10": -1.79, "optB88-vdW": -1.46, "rev-vdW-DF2": -1.4, "RPBE": -0.43}}], "states": [{"state": "the path's start", "is": "a minimum", "energy_eV": -0.87, "lengths_Å": {"O68–H72": 1.0, "H72–Co52": 2.57, "O67–Co64": 3.08}, "bonded_neighbours_Å": {"Co52": "O67 2.06, 9 Co at 2.43 to 2.55", "Co64": "9 Co at 2.36 to 2.50", "O67": "C66 1.25, Co52 2.06, Co63 2.16", "O68": "H72 1.00, C66 1.31", "H72": "O68 1.00"}, "bader_charges_e": {"Co52": 0.1, "Co64": -0.02, "O67": -1.28, "O68": -1.18, "H72": 0.58, "sum over the atoms from the gas": -0.07}, "moments_muB": {"cell": 114.83, "Co52": 1.77, "Co64": 1.82, "O67": 0.05, "O68": -0.02, "H72": -0.03}, "work_function_eV": 3.8, "dipole_e_Å": 0.63, "other_bonds_since_the_reactants": "Co52–O67 and Co63–O67 formed"}, {"state": "the saddle", "is": "a saddle", "energy_eV": -0.61, "lengths_Å": {"O68–H72": 1.31, "H72–Co52": 1.99, "O67–Co64": 3.26}, "imaginary_wavenumber_per_cm": 1210, "bonded_neighbours_Å": {"Co52": "O67 2.06, 9 Co at 2.42 to 2.54", "Co64": "9 Co at 2.37 to 2.49", "O67": "C66 1.29, Co52 2.06, Co63 2.19, Co51 2.21", "O68": "C66 1.26", "H72": "none"}, "bader_charges_e": {"Co52": 0.16, "Co64": -0.02, "O67": -1.27, "O68": -1.14, "H72": 0.15, "sum over the atoms from the gas": -0.45}, "moments_muB": {"cell": 114.82, "Co52": 1.76, "Co64": 1.81, "O67": 0.06, "O68": -0.06, "H72": -0.04}, "work_function_eV": 4.11, "dipole_e_Å": 0.49, "other_bonds_since_the_reactants": "Co51–O67 and Co63–O67 formed"}, {"state": "the path's end", "is": "a minimum", "energy_eV": -1.45, "lengths_Å": {"O68–H72": 3.61, "H72–Co52": 1.79, "O67–Co64": 3.23}, "bonded_neighbours_Å": {"Co52": "H72 1.79, O67 2.05, 9 Co at 2.43 to 2.58", "Co64": "9 Co at 2.38 to 2.48", "O67": "C66 1.37, Co63 2.01, Co51 2.01, Co52 2.05", "O68": "C66 1.20", "H72": "Co53 1.71, Co56 1.76, Co52 1.79"}, "bader_charges_e": {"Co52": 0.28, "Co64": 0.04, "O67": -1.23, "O68": -1.21, "H72": -0.36, "sum over the atoms from the gas": -1.03}, "moments_muB": {"cell": 115.11, "Co52": 1.84, "Co64": 1.83, "O67": 0.09, "O68": 0.01, "H72": 0.0}, "work_function_eV": 4.82, "dipole_e_Å": 0.16, "other_bonds_since_the_reactants": "Co51–O67, Co52–O67, Co53–H72, Co56–H72 and Co63–O67 formed"}, {"state": "the settled product", "bonded_neighbours_Å": {"Co52": "O68 2.09, 9 Co at 2.43 to 2.58", "Co64": "9 Co at 2.35 to 2.48", "O67": "C66 1.24, Co51 2.01", "O68": "C66 1.30, Co52 2.09, Co63 2.09", "H72": "Co56 1.73, Co53 1.73, Co57 1.74"}, "bader_charges_e": {"Co52": 0.18, "Co64": 0.03, "O67": -1.23, "O68": -1.25, "H72": -0.35}, "moments_muB": {"cell": 114.95, "Co52": 1.87, "Co64": 1.83, "O67": 0.03, "O68": 0.05, "H72": -0.01}, "work_function_eV": 4.19, "dipole_e_Å": 0.45}], "vibrations_at_its_top": {"method": "r²SCAN+rVV10, harmonic, with imaginary wavenumbers written as negative", "moving_atoms": "C2H4O2", "zero_point_energy_less_the_reactants_eV": -0.19, "wavenumbers_per_cm": [3166, 3104, 3037, 1568, 1462, 1443, 1409, 1358, 1088, 1047, 1028, 922, 724, 653, 581, 478, 230, 201, 148, 109, 71, 66, 40, -1212]}, "positions_Å": {"the saddle": "Co51 -1.20 4.96 12.03; Co52 -2.47 7.16 12.06; Co63 -3.74 4.96 12.07; Co64 -4.96 7.13 11.97; C65 -1.92 5.36 15.89; C66 -1.86 6.23 14.69; O67 -2.47 5.82 13.63; O68 -1.24 7.32 14.71; H69 -1.47 4.39 15.64; H70 -2.96 5.17 16.15; H71 -1.39 5.81 16.73; H72 -1.21 7.77 13.47", "the settled product": "Co51 -1.16 4.94 12.10; Co52 -2.51 7.14 12.09; Co53 -1.24 9.24 12.01; Co56 0.00 7.12 12.00; Co57 -8.64 9.26 12.02; Co63 -3.74 4.99 12.08; Co64 -4.97 7.14 11.96; C65 -2.51 5.72 16.02; C66 -2.28 5.58 14.55; O67 -1.27 5.01 14.11; O68 -3.19 6.10 13.78; H69 -3.47 5.26 16.27; H70 -2.58 6.78 16.27; H71 -1.70 5.25 16.58; H72 -0.02 8.53 13.01"}}, {"sort": "scission of one of its C–H bonds", "equation": "AcOH → C₂H₃O₂* + H*, by C–H scission", "reacting_bonds": {"where_the_path's_search_began": "at a C bonded to one C and three H, with the molecule's H brought to a Co atom bonded to nine Co, and its C to a Co atom bonded to nine Co", "bonds_to_break": ["C65–H70"], "pairs_that_the_search_drew_together": ["H70–Co56", "C65–Co57"]}, "outcome": "Two saddles were found on the path. DFT relaxed another start to a lower form of the product than the path's end, and that gives the reaction energy. No way to it was joined.", "values": [{"quantity": "barrier, from the bound molecule to the highest saddle", "eV": {"r²SCAN+rVV10": 0.87, "optB88-vdW": 0.97, "rev-vdW-DF2": 0.87, "RPBE": 1.46}, "agreement": "The slab's 3 methods with dispersion span 0.10 eV, or 11% of r²SCAN+rVV10's value."}, {"quantity": "energy of the highest saddle, from the reactants apart", "eV": {"r²SCAN+rVV10": 0.0, "optB88-vdW": 0.2, "rev-vdW-DF2": 0.15, "RPBE": 1.38}, "agreement": "The slab's 3 methods with dispersion span 0.20 eV."}, {"quantity": "reaction energy with all the products on the surface, from the reactants apart", "eV": {"r²SCAN+rVV10": -1.09, "optB88-vdW": -0.5, "rev-vdW-DF2": -0.58, "RPBE": 0.71}}], "notes": ["Where two minima follow each other on the path, the saddle between them wasn't located. They can differ in conformation or in bonding."], "states": [{"state": "saddle 2", "is": "a saddle", "energy_eV": 0.0, "lengths_Å": {"C65–H70": 1.48, "H70–Co56": 2.05, "C65–Co57": 2.17}, "imaginary_wavenumber_per_cm": 937, "bonded_neighbours_Å": {"Co56": "9 Co at 2.38 to 2.49", "Co57": "H70 1.58, C65 2.17, C66 2.34, 9 Co at 2.46 to 2.53", "C65": "H71 1.08, H69 1.09, C66 1.44, Co57 2.17", "H70": "Co57 1.58"}, "bader_charges_e": {"Co56": 0.01, "Co57": 0.05, "C65": -0.1, "H70": -0.08, "sum over the atoms from the gas": -0.53}, "moments_muB": {"cell": 114.35, "Co56": 1.78, "Co57": 1.35, "C65": -0.03, "H70": -0.02}, "work_function_eV": 4.33, "dipole_e_Å": 0.39, "other_bonds_since_the_reactants": "Co57–C66 and Co61–O67 formed"}, {"state": "the products together on the surface", "bonded_neighbours_Å": {"Co56": "H70 1.72, 9 Co at 2.39 to 2.48", "Co57": "H70 1.74, C65 2.33, 9 Co at 2.45 to 2.52", "C65": "H71 1.09, H69 1.11, C66 1.43, Co61 2.16, Co57 2.33", "H70": "Co53 1.72, Co56 1.72, Co57 1.74"}, "bader_charges_e": {"Co56": 0.06, "Co57": 0.16, "C65": -0.26, "H70": -0.36}, "moments_muB": {"cell": 115.16, "Co56": 1.74, "Co57": 1.72, "C65": 0.02, "H70": -0.01}, "work_function_eV": 4.36, "dipole_e_Å": 0.37}]}], "rates": {"about": "Rates are by transition-state theory, from each named method's energies on r²SCAN+rVV10's structures, with a value for each temperature. The spread is the range of the methods' logarithms. rev-vdW-DF2 and optB88-vdW are close kin, so their agreement shows little. Gases are ideal, with their translation, rigid rotation, symmetry number and spin. Calculated vibrations are r²SCAN+rVV10's harmonic ones, of the whole molecule and of the surface's light atoms that it engages. A small imaginary one counts as real, and any under 50 cm⁻¹ is raised to that. Estimated vibrations come from a rule of ours, which turns a gas's rigid motions into soft vibrations and is fitted to calculated ones, so their prefactors are only typical ones. On 919 calculated states, most of them outside that fit, it misses the free energy's thermal part by 12% on average (about 13-fold in a rate at 280 °C), and by far more with bulky ligands, so it's shifted to match a like calculated state where there is one. Every site is taken to cover 0.2 nm², to match the calculated one, to ignore its neighbours and to trap each molecule that strikes it while it's empty. Desorption follows from that by detailed balance. “At once” marks a constant over kT/h, about 10¹³ s⁻¹, where this theory fails and no spread is given. A reaction's rate is how fast an unreacted site is converted for good, if that were its only reaction. A product can fall back until its by-product leaves, or until a further step uses it up, which is assumed to take a second. Only the time that a site spends unreacted is counted, so a rate can exceed that step's. An H atom that splits off an arriving molecule on a metal is assumed not to return. The rate includes the wait for a molecule, so it can't exceed the collisions, and methods that all reach that limit may still differ on the barrier. Tunnelling, other conformers and a weakly bound molecule's free gliding are left out, so the spread isn't the whole error. These are single steps on an ideal face, and not rates of growth.", "celsius": [150, 250, 350, 450], "gas_pressure_Pa": 10, "log10_collisions_with_a_site_per_second": [4.5, 4.5, 4.4, 4.4], "the_whole_molecule": {"vibrations": "calculated", "entropy_of_adsorption_J_per_mol_K_at_250_C_and_1_bar": -158, "desorption": {"log10_prefactor_per_second_at_250_C": 16.5, "arrhenius_activation_energy_eV_at_250_C": {"r²SCAN+rVV10": 0.79, "rev-vdW-DF2": 0.64, "optB88-vdW": 0.69}, "log10_rate_constant_per_second": {"r²SCAN+rVV10": [7.0, 8.9, 10.1, 10.9], "rev-vdW-DF2": [8.8, 10.3, 11.3, 12.0], "optB88-vdW": [8.2, 9.8, 10.9, 11.6], "spread": [1.8, 1.4, 1.2, 1.1]}}, "log10_share_of_sites_taken_if_it_did_not_react": {"r²SCAN+rVV10": [-2.5, -4.4, -5.6, -6.5], "rev-vdW-DF2": [-4.3, -5.8, -6.8, -7.6], "optB88-vdW": [-3.7, -5.3, -6.4, -7.2], "spread": [1.8, 1.4, 1.2, 1.1]}}, "reactions": [{"equation": "AcOH → OAc* + H*, by O–H scission", "note": "By r²SCAN+rVV10 at 350 °C its H could return within a second, so its rate holds only if that H is carried off.", "vibrations": "calculated", "over_its_transition_state_from_the_bound_molecule": {"log10_prefactor_per_second_at_250_C": 12.6, "arrhenius_activation_energy_eV_at_250_C": {"r²SCAN+rVV10": 0.1, "rev-vdW-DF2": 0.32, "optB88-vdW": 0.35}, "log10_rate_constant_per_second": {"r²SCAN+rVV10": [11.4, 11.7, 11.8, 11.9], "rev-vdW-DF2": [8.9, 9.6, 10.1, 10.4], "optB88-vdW": [8.5, 9.2, 9.8, 10.2], "spread": [2.9, 2.5, 2.0, 1.7]}}, "log10_reverse_rate_constant_per_second": {"r²SCAN+rVV10": [0.1, 2.7, 4.5, 5.8], "rev-vdW-DF2": [0.4, 3.0, 4.7, 6.0], "optB88-vdW": [-0.1, 2.6, 4.4, 5.7], "spread": [0.5, 0.4, 0.3, 0.3]}, "log10_chance_that_a_colliding_molecule_reacts_before_it_leaves": {"r²SCAN+rVV10": [0.0, 0.0, 0.0, 0.0], "rev-vdW-DF2": [-0.3, -0.8, -1.2, -1.5], "optB88-vdW": [-0.2, -0.7, -1.1, -1.4], "spread": [0.3, 0.8, 1.2, 1.5]}, "log10_rate_per_site_per_second_if_it_were_the_only_reaction": {"r²SCAN+rVV10": [4.5, 4.5, 4.4, 4.4], "rev-vdW-DF2": [4.2, 3.7, 3.2, 2.9], "optB88-vdW": [4.3, 3.8, 3.3, 3.0], "spread": [0.3, 0.8, 1.2, 1.5]}}, {"equation": "AcOH → C₂H₃O₂* + H*, by C–H scission", "note": "By r²SCAN+rVV10 at 150 °C its H could return within a second, so its rate holds only if that H is carried off.", "vibrations": "calculated and estimated", "over_its_transition_state_from_the_bound_molecule": {"log10_prefactor_per_second_at_250_C": 12.6, "log10_rate_constant_per_second": {"r²SCAN+rVV10": [4.1, 5.7, 6.8, 7.7], "rev-vdW-DF2": [4.1, 5.7, 6.9, 7.7], "optB88-vdW": [2.9, 4.8, 6.0, 7.0], "spread": [1.2, 0.9, 0.9, 0.7]}}, "log10_rate_per_site_per_second_if_it_were_the_only_reaction": {"r²SCAN+rVV10": [1.6, 1.4, 1.2, 1.1], "rev-vdW-DF2": [-0.1, -0.1, 0.0, 0.1], "optB88-vdW": [-0.8, -0.6, -0.4, -0.3], "spread": [2.4, 2.0, 1.6, 1.4]}}]}, "run_times": ["placing of the adsorbate's starts, by geometry alone: 3 s on 4 vCPUs (Intel Xeon).", "relaxations with a learned potential, and not DFT, 2 runs (72 atoms): 1 to 28 s each on one shared H100.", "anneals by molecular dynamics, and relaxations with a learned potential, and not DFT, 3 runs (72 atoms): 40 to 70 s each on one shared H100.", "search for poses with the learned potential PET-MAD-S 1.6.0 and D3 (72 atoms): 967 s on 16 vCPUs (AMD EPYC).", "search for poses with the learned potential PET-OMat-S 1.0.0 and D3 (72 atoms): 580 s on 16 vCPUs (AMD EPYC).", "r²SCAN+rVV10 relaxation in our DFT code, with the learned potential PET-OMat choosing the steps (64 atoms): 371 s on 16 vCPUs (AMD EPYC).", "r²SCAN+rVV10 single point in our DFT code, with a search for lower electronic states, 14 runs (64 to 72 atoms): 333 to 1,181 s each on 16 vCPUs (AMD EPYC, Intel Xeon).", "r²SCAN+rVV10 relaxation of a molecule in our DFT code, with the learned potential PET-MAD choosing the steps (8 atoms): 23 s on 8 vCPUs (AMD EPYC).", "r²SCAN+rVV10 single point of a molecule in our DFT code, with a search for lower electronic states (8 atoms): 25 s on 8 vCPUs (AMD EPYC).", "r²SCAN+rVV10 relaxation in our DFT code, with the learned potential PET-MAD choosing the steps, 9 runs (72 atoms): 408 to 1,853 s each on 16 vCPUs (AMD EPYC, Intel Xeon).", "search for the step's paths with the learned potential PET-MAD and D3(BJ), 2 runs (72 atoms): 1,909 to 3,052 s each on 16 vCPUs (AMD EPYC).", "r²SCAN+rVV10 search for saddles and their ends in our DFT code, with the learned potential PET-MAD choosing the steps, 2 runs (72 atoms): 9,753 to 45,936 s each on 16 vCPUs (AMD EPYC).", "rev-vdW-DF2 single point of a molecule in our DFT code, with a search for lower electronic states (8 atoms): 15 s on 8 vCPUs (AMD EPYC).", "optB88-vdW single point of a molecule in our DFT code, with a search for lower electronic states (8 atoms): 12 s on 8 vCPUs (AMD EPYC).", "RPBE single point of a molecule in our DFT code, with a search for lower electronic states (8 atoms): 7 s on 8 vCPUs (AMD EPYC).", "rev-vdW-DF2 single point in our DFT code, with a search for lower electronic states, 4 runs (64 to 72 atoms): 139 to 267 s each on 16 vCPUs (AMD EPYC).", "optB88-vdW single point in our DFT code, with a search for lower electronic states, 4 runs (64 to 72 atoms): 136 to 274 s each on 16 vCPUs (AMD EPYC).", "RPBE single point in our DFT code, with a search for lower electronic states, 4 runs (64 to 72 atoms): 123 to 224 s each on 16 vCPUs (AMD EPYC).", "rev-vdW-DF2 single points on 4 structures in our DFT code, with a search for lower electronic states (72 atoms): 820 s on 16 vCPUs (AMD EPYC).", "optB88-vdW single points on 4 structures in our DFT code, with a search for lower electronic states (72 atoms): 927 s on 16 vCPUs (AMD EPYC).", "RPBE single points on 4 structures in our DFT code, with a search for lower electronic states (72 atoms): 1,012 s on 16 vCPUs (AMD EPYC).", "rev-vdW-DF2 single points on 3 structures in our DFT code, with a search for lower electronic states (72 atoms): 854 s on 16 vCPUs (AMD EPYC).", "optB88-vdW single points on 3 structures in our DFT code, with a search for lower electronic states (72 atoms): 874 s on 16 vCPUs (AMD EPYC).", "RPBE single points on 3 structures in our DFT code, with a search for lower electronic states (72 atoms): 722 s on 16 vCPUs (AMD EPYC).", "r²SCAN+rVV10 force constants by finite differences in our DFT code, 4 runs (72 atoms): 2,735 to 4,557 s each on 16 vCPUs (AMD EPYC).", "r²SCAN+rVV10 force constants by finite differences in our DFT code (8 atoms): 162 s on 8 vCPUs (AMD EPYC)."]}